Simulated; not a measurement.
{"formula": "Y5Se6", "space_group": "C2/m", "property": "optical response and colour of a metal", "method": {"name": "r²SCAN+rVV10", "program": "dft", "known_error": "In our tests on 21 metals, its reflectance near 633 nm missed the measured one by 4 percentage points in the median, but by 19 to 28 in copper, TiN and AuAl₂, and in an earlier test by 38 in VN."}, "notes": ["The spectrum is that of independent particles, without local fields or spin–orbit coupling. The free electrons' damping isn't calculated, but taken as 0.1 eV. The transitions between bands are smeared by 0.1 eV, and their lifetimes, which would smooth peaks and dips, are left out.", "A reflectance is a flat surface's at normal incidence, and the colour is that of its mirror reflection in daylight. They and ε are means over polarisations. The film is free-standing and has that mean ε, and the sunlight is AM1.5G. The sphere is far smaller than the wavelength, and a value for a range is a mean over photon energy. The dip is the lowest clear local minimum from 390 to 750 nm, and its place is only rough.", "The lowest plasmon is taken as the first energy at which ε₁ rises through zero with an ε₂ under 2, or under 5 if that zero is sharp. The strongest peak of energy loss can lie far higher."], "structure": {"cell": {"a": 6.996, "b": 12.107, "c": 6.988, "beta": 109.53}, "sites": [["Y", "2a", 0, 0, 0], ["Y", "4g", 0, 0.3353, 0], ["Y", "4h", 0, 0.1654, 0.5], ["Se", "4i", 0.2539, 0, 0.7442], ["Se", "8j", 0.247, 0.3354, 0.7477]], "relaxed_in": "r²SCAN+rVV10", "starting_structure": "a calculated one from the Alexandria database"}, "values": {"unscreened_plasma_energy_of_free_electrons_eV": 4.24, "least_unscreened_plasma_energy_over_polarisations_eV": 3.8, "polarisation_of_plasmon_and_onset": "in the direction in which the crystal conducts best", "lowest_plasmon_eV": 1.97, "interband_onset_eV": null, "width_of_clear_window_above_plasmon_eV": 0.88, "reflectance_percent": {"450 nm": 13, "550 nm": 5, "633 nm": 19, "650 nm": 28}, "permittivity_at_633_nm": {"ε1": -0.07, "ε2": 1.2}, "dip_in_reflectance": {"wavelength_nm": 570, "reflectance_percent": 4}, "interband_ε2": {"0.5 eV": 1.3, "0.75 eV": 20, "1 eV": 8.7, "1.25 eV": 3.9, "1.5 eV": 1.9, "2 eV": 0.98, "3 eV": 1.5, "5 eV": 7.4}, "plasmonic_quality_−ε1/ε2_at_633_nm": 0.06, "colour_CIELAB": {"L*": 33, "a*": 27, "b*": -17, "C*": 32}, "sunlight_absorbed_by_an_opaque_piece_percent": 53, "daylight_through_a_10_nm_film_percent": 89, "width_of_hyperbolic_range_eV": 0.0, "absorption_of_a_small_sphere_in_water_um2_per_um3": {"400 to 700 nm": 11, "700 to 1350 nm": 31}, "mean_interband_ε2_from_800_to_2500_nm": 7.7}, "ground_state": {"method": "r²SCAN+rVV10", "program": "dft", "energy_above_hull_meV_per_atom": 0, "magnetic_order": "none"}, "notes_on_the_results": {"notes": ["The free electrons' plasma energy is 4.24 eV (4.7 at 39° from c, 4.1 along b and 3.8 at 19° from a). The plasmon is given for light polarised in the direction in which the crystal conducts best. With the transitions between bands, the lowest plasmon lies at 1.97 eV, where that polarisation's ε₁ rises through zero and ε₂, with the free electrons' part, is 0.91.", "Up to 8 eV, the mean ε₂ of the transitions between bands has local peaks of 20 at 0.8 eV and 7.8 at 6.2 eV. For light polarised in the direction in which the crystal conducts best, the ε₂ of the transitions between bands is already over 1 at 0.3 eV, the lowest energy that is looked at, so no onset is given. But it falls under 1 higher up. Counting only energies below 5 eV, it stays there longest from 1.45 eV, and that stretch ends at 2.85 eV. It stays under 1 from the plasmon up to 2.85 eV, which is a clear window of 0.88 eV.", "Between 0.5 and 5 eV, a small sphere of it in water absorbs with its most prominent peak at 1.63 eV, where its cross-section for each volume is 97 μm² per μm³ and ε is −3.3 + 1.3i for the polarisation that absorbs most. The sphere's plasmon needs ε₁ near −3.5 and a small ε₂.", "From 7.34 eV to 7.56 eV, ε₁ is negative for one polarisation and positive for another. But to count as hyperbolic it has to be larger in size than ε₂ in both, and no such range is 0.05 eV wide. Within that stretch it comes nearest at 7.40 eV, where ε is −0.27 + 7.5i at 14° from a and 0.21 + 6.8i at 33° from c."]}, "run_times": {"this_property": ["r²SCAN+rVV10 single point with independent-particle optics (11 atoms, 240 k-points, 120-point k-mesh for the optics, 180 bands, k·p interpolation between the k-points): 67 s on 16 vCPUs (AMD EPYC)."]}}